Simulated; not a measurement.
{"formula": "Sr4Fe3InO12", "space_group": "Im-3m", "property": "magnetic ordering temperature, exchange couplings and magnons", "method": {"name": "r²SCAN linear response, with a classical Monte Carlo", "program": "The DFT code and UppASD 6.0.2"}, "notes": ["The spins are turned slightly, with all the electrons free to relax, and the energy is mapped on E = −Σ J e·e over pairs of unit vectors, so a positive J favours parallel spins.", "The response leaves out the U with which the crystal was relaxed.", "The Curie–Weiss temperature is much rougher than an ordering temperature, and can have the wrong sign where couplings compete.", "A coupling's neighbours are the number of such pairs that an atom of its first site has, on average.", "An element's sites are numbered as they come in the structure.", "The remaining notes are on the crystal's structure and ground state.", "r²SCAN+U can choose the wrong magnetic order, or give one to a crystal that really has none."], "caution": "Some of these results are doubtful; see the notes after them.", "values": {"curie_temperature_K": 435, "mean_field_temperature_K": 739, "curie_weiss_temperature_K": 739, "model_keeps_the_order": true, "magnon_bandwidth_meV": 207, "mean_spins_with_what_they_induce_μB": {"Fe": 3.67}, "chief_couplings": [{"pair": "Fe–Fe", "distance_Å": 3.91, "neighbours": 4, "J_meV": 49.8}, {"pair": "Fe–Fe", "distance_Å": 5.53, "neighbours": 8, "J_meV": -2.1}, {"pair": "Fe–Fe", "distance_Å": 7.82, "neighbours": 4, "J_meV": 5.7}, {"pair": "Fe–Fe", "distance_Å": 7.82, "neighbours": 2, "J_meV": -0.1}]}, "structure": {"cell": {"a": 7.819}, "sites": [["Sr", "8c", 0.25, 0.25, 0.25], ["Fe", "6b", 0, 0.5, 0.5], ["In", "2a", 0, 0, 0], ["O", "12d", 0.25, 0, 0.5], ["O", "12e", 0.2663, 0, 0]], "relaxed_in": "r²SCAN+U (U = 2.5 eV on Fe)", "starting_structure": "a calculated one from the Alexandria database"}, "ground_state": {"method": "r²SCAN+U", "program": "dft", "energy_above_hull_meV_per_atom": 39, "magnetic_order": "ferromagnetic"}, "notes_on_the_results": {"notes": ["An oxide or a halide without a gap is often a false metal, whose couplings can be far from the real crystal's.", "In this calculation it is a metal. The moments on O1 (0.12 μB) and O2 (0.11 μB) count as induced, and not as spins. Induced moments are by Hirshfeld's partitioning.", "All of one atom's couplings add up to: Fe +191 meV. The model fades them out between 12 and 24 Å, and each sum is of the faded ones, though the chief couplings are given whole.", "In the model this order is stable against every small turn, so no spiral, canting or other order lies lower.", "The magnons are from linear spin-wave theory without anisotropy, and the stiffness D of ħω = Dq² is 150 meV Å². That is an exchange stiffness A of 2.8 pJ/m. But the long waves depend too much on distant couplings for that to be given as a value. The higher magnons would be broadened by the electrons' spin flips.", "The response is on a k-mesh of 512 points, with a smearing of 0.1 eV.", "A metal's distant couplings converge slowly. In our test on 142 metals of up to 16 atoms, by the force theorem, a k-mesh 1.5 times as fine, with the couplings faded out by 36 Å, changed the mean-field temperature by a median 1%. It changed those stiffnesses and magnon speeds that we would give as values by a median 3%, and one in ten by over 14%, and it reversed the order's stability against small turns in 9 of the metals.", "The remaining notes are on the crystal's structure and ground state.", "The Fe ions lie on a symmetry axis and, by a rough count from the net moment, may have their d level partly filled, and no run started from a Jahn–Teller distortion that alternates from ion to ion. So r²SCAN+U could have missed a gap that needs such a distortion, or an order of the orbitals or charges.", "The crystal comes out as a metal with its U, which suits insulators: a U favours moments, and an order of charges or orbitals that would open a gap can be missed."]}, "run_times": {"this_property": ["r²SCAN single point (20 atoms, 4×4×4 k-mesh, spin-polarised, light settings): 21 s on 4 vCPUs (AMD EPYC).", "r²SCAN single point with exchange couplings (20 atoms, 8×8×8 k-mesh, spin-polarised): 12 min on 4 vCPUs (Intel Xeon).", "UppASD, classical Heisenberg Monte Carlo temperature scan with the model's ground state and spin waves (3 spins and 1,077 couplings per cell, supercells of some thousands of spins): 4.5 min on 2 vCPUs (AMD EPYC).", "Together these used 60 vCPU-minutes."]}}